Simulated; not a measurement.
{"formula": "SrMgPt2Zn", "space_group": "I-4m2", "property": "orbital make-up of the electronic states", "method": {"name": "r²SCAN, with Löwdin's projections of the states", "program": "our DFT code", "known_error": "In our tests on 61 crystals, our DFT code and VASP agreed within 0.05 eV on a centre and 1 point on a share nine times in ten, but another choice of orbitals often changes a share by 10 to 60% of itself, and typically moves a centre by 0.1 eV, or by 0.3 for an early metal's d and 0.7 for a metal's p."}, "notes": ["Our DFT code projects the states on free atoms' orbitals, made orthogonal by Löwdin's method, and our own script averages over energy, so counts and shares are approximate.", "A shell's centre is the mean energy of the middle 80% of its filled states, over all its element's atoms, and its marks are the means around their 10% and 90% points. Its count includes its share of the bonds, so a formally empty shell has one too.", "In our tests against measurement (in arXiv:1505.05245 and arXiv:2007.11150), r²SCAN put the d states of Zn and Cd 1.6 to 3.2 eV too high.", "Energies are from the Fermi level, and states are counted down to −12 eV, or −17 for Zn 3d. A shell may have gaps between its marks, so its centre is a mean and needn't be a level. Weight in a distant band can pull a mark far out, and the centre too.", "Densities of states are of both spins, and are converged to about 5%, except beside narrow peaks and in dips. Those at the Fermi level are averaged over about 0.1 eV, so beside a steep edge they take in its tail.", "The empty d shell of Sr is projected on for the shares, and not for the counts.", "The d shell of Sr is wide enough to take in part of the neighbours' states, so its weight at the Fermi level can be too high.", "These states are calculated without spin–orbit coupling, which would split Pt 5d."], "caution": "Some of these results are doubtful; see the notes after them.", "structure": {"cell": {"a": 4.199, "c": 11.616}, "sites": [["Sr", "2a", 0, 0, 0], ["Mg", "2c", 0, 0.5, 0.25], ["Pt", "4e", 0, 0, 0.3858], ["Zn", "2d", 0, 0.5, 0.75]], "relaxed_in": "r²SCAN", "starting_structure": "a calculated one from the Alexandria database"}, "values": {"filled_shells": {"Pt 5d": {"electrons_per_atom": 9.5, "centre_eV": -3.11, "lower_mark_eV": -4.3, "upper_mark_eV": -1.9}, "Zn 3d": {"electrons_per_atom": 10.0, "centre_eV": -7.2, "lower_mark_eV": -7.3, "upper_mark_eV": -6.9}}, "states_at_the_fermi_level_per_eV_per_atom": 0.35, "mean_states_per_eV_per_atom_in_ranges_from_the_fermi_level": {"−1.5 to 0 eV": 0.28, "−0.3 to 0 eV": 0.32, "0 to 0.3 eV": 0.35, "0 to 1.5 eV": 0.42}, "shares_at_the_fermi_level_percent": {"Pt 5d": 23, "Sr 4d": 19, "Zn 3d": 1, "the rest": 58}, "states_at_the_fermi_level_per_eV_per_atom_of_its_element": {"Sr 4d": 0.33, "Pt 5d": 0.2, "Zn 3d": 0.009}}, "ground_state": {"method": "r²SCAN", "program": "our DFT code", "energy_above_hull_meV_per_atom": 21, "magnetic_order": "none"}, "notes_on_the_results": {"notes": ["Within 1.5 eV of the Fermi level the density of states, per eV and atom and averaged over about 0.1 eV, is highest (0.49) at the upper end of that range. Within 1.5 eV of the Fermi level it is lowest (0.24) at −1.05 eV.", "The rest of the states lies in shells that aren't named, such as most elements' outer s, or in no orbital, as between the atoms. At the Fermi level it is so large that the named shells are a poor description. Most metals' empty p shells aren't projected on, so their neighbours' counts and shares take in part of that weight."]}, "run_times": {"this_property": ["Our DFT code, r²SCAN single point with density of states, 2 runs (5 atoms, 9×9×9 k-mesh, 17×17×17 k-mesh for the density of states): 21 to 24 s each on 16 vCPUs (Intel Xeon).", "Of these, the runs added for the analysis of the shells (methods run: r²SCAN) used 5.6 vCPU-minutes.", "Of these, the runs added for the analysis of the Fermi level (methods run: r²SCAN) used 6.4 vCPU-minutes.", "A calculation may also rest on runs that weren't added for it."]}}